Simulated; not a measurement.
{"property": "capture of carriers at a defect's level", "host": "monoclinic HfO₂", "formula": "HfO2", "space_group": "P2_1/c", "defect": "W on a site of Hf", "symbol": "W_Hf", "level": "(+1/0)", "series": ["Capture at the levels of W_Hf in monoclinic HfO₂", "Capture at the (+1/0) level of W_Hf in monoclinic HfO₂, alone and with a neighbouring defect", "Capture at the (+1/0) level of defects on a site of Hf in monoclinic HfO₂", "Capture at the (+1/0) level of W on a cation's site, in several hosts"], "method": "Every value is calculated by DFT, and not measured, in our plane-wave PAW DFT code. Each is under its method's name: the screened hybrid HSE06; DD-r²SCAN, which is r²SCAN with a share of 1/ε∞ = 0.22 of unscreened exact exchange; the middle-range hybrid HISS; or plain r²SCAN, whose gap is too narrow. The cell has 144 sites, on r²SCAN's lattice, with one mean-value k-point and smooth cutoffs centred on 510 eV (HSE06 and HISS) and 540 eV (DD-r²SCAN and r²SCAN). Each charge's start came from a search of many sites, shapes and spins in r²SCAN and HSE06, on an earlier build. HSE06 relaxed those starts. To find two states that a downhill path joins, one charge's structure is then given the other charge and relaxed. Each method relaxed both states at those spins, and followed each along the line through the minima, with closed shells kept unpolarised. Lower electronic states were searched for at both minima's structures, and not at the other points. The points take a looser SCF tolerance than the default, which moved a test's energy by under 0.2 meV. Where the carrier leaves its orbital on the defect, the difference of the two curves is extended as a straight line. Levels have Kumagai and Oba's correction (Phys. Rev. B 89, 195205), and count from that method's own band edges. The ions beyond the cell are added, as a second vibration that a point charge displaces, to the relaxation energies, Huang–Rhys factors, light, barriers and cross-sections. Cross-sections follow Alkauskas, Yan and Van de Walle (Phys. Rev. B 90, 075202), on each method's anharmonic curves. All take HSE06's electron–phonon coupling with the bands within 26 meV of the edge, uncorrected for the cell's charge, and a point charge's Sommerfeld factor at HSE06's harmonic mean mass. That analysis is by our own code. There is no spin–orbit coupling, dispersion term, vibrational entropy or narrowing of the gap by vibrations.", "lab_check": {"result": "This kind missed most of the marks that were set before it was compared with measurements. Only its levels passed. The figures are HSE06's, mostly for Si, Ge and GaN, and no gate oxide or silicon nitride was checked.", "levels": "Passed in HSE06 and DD-r²SCAN, and missed in the other two. 55 of 57 were found, and missed by 0.13 eV on average (10% of the gap), and by up to 0.67. DD-r²SCAN's missed by 0.13, HISS's by 0.18 and r²SCAN's by 0.28. Differences within a host missed by 0.14 eV, which is 90% of their mean size, though those over 0.2 eV had the right sign in 93% of pairs. The only three in oxides (Ga₂O₃ and ZnO) were all about 0.4 eV too shallow (34 to 71% of their depth). HSE06's gaps of GaN and AlN are 8% too narrow, and the other hybrids' 5 to 16% too wide. Oxides' gaps may be further off.", "relaxation_energies": "Missed. 20 were too large by 0.17 eV on average (53% of the measured mean), as an offset and not a factor, and the other hybrids' were larger still. In GaN about 0.07 eV of that comes from how the measured ones are defined. Changes within a host were good to 28%, and those over 0.1 eV had the right sign in 96% of pairs. Ten phonon energies were 37% too low, largely as they leave out the ions beyond the cell.", "light": "Missed. All 16 energies were too low, by 0.45 eV on average (17%; DD-r²SCAN's missed by 12% and HISS's by 11%) and by up to 1.3 in ZnO, though changes over 0.2 eV within a host all had the right sign. Ten widths in GaN were within 11% on average, but their order was unreliable.", "cross_sections": "Missed badly. 30 of 44 got a value. The 16 that release under three times their relaxation energy were off by a median factor of 10, and by up to 10⁵. The other 14 were off by a median factor of about 6,000, and by up to 10¹⁰ or more, nearly all too low, as were all 7 at attractive centres.", "barriers": "Missed. The cross-sections' own had a value for only 11, which missed by 0.02 eV on average, or as much as their size. Of the 16 classical barriers on the curves, 8 were under 0.1 eV, and the rest were 0.12 to 2.3 eV. So a high barrier or a small cross-section here doesn't show that the real capture is slow."}, "known_error": "A random sample, of 69 levels of 25 defects, was repeated in HSE06 in a cell about twice as large, at one k-point. In gaps over 2 eV the levels moved by 0.3% of the gap on average, the relaxation energies by 1.5% of their mean and the barriers by 5% of theirs. In narrower gaps those were 1.3%, 7% and 27%, the last mostly in a few cases. Cross-sections typically moved under twofold, but at worst by over 10⁵ (in Ge). By the later, fuller set of those repeats, about one in nine distances between the minima, and one in seven Huang–Rhys factors, moved by 10% or more. Searching 26 crossings in all coordinates changed their barriers by about 20% of their mean, and lowered 5 by over 0.1 eV. In a small cell, VASP's HSE06 repeated 172 sums of the two relaxation energies to 0.3% of their mean in the wider gaps, and to 0.5% in the narrower. In one more it ended in another electronic state, and was 55% higher. A barrier that rests on an extended curve is rough. Searching 61 defects again, with three times the random moves, found a lower state at 7 of their 183 stable charges (4%).", "definitions": "Q is the mass-weighted distance along the straight line from the higher charge's minimum (x = 0) to the lower's (x = 1). A charge's relaxation energy is its energy at the other's structure above its own minimum. Its phonon energy is from the cell's curvature along Q about that minimum, and its Huang–Rhys factor counts the phonons in its relaxation. A barrier on the curves is the least classical energy at which the two states meet, with the carrier at its band's edge. Tunnelling or a crossing off the line can make a real activation energy far lower, and a repulsive centre's field adds to it. Marcus's is (released − λ)²/4λ, for the mean relaxation energy λ, where the two are within twofold. A capture is inverted if it releases more than the final charge's relaxation energy. Light's energies are vertical ones, between the level and that band's edge. They're given where they lie in the gap and both charges keep the carrier on the defect, and don't show that it glows. A width is at half height, for a Gaussian. It takes one vibration along the line for all those in the cell, and so is narrower than they would give wherever soft and stiff ones both take part. A cross-section is for direct capture by many phonons alone, into one final structure, and is the coefficient over √(3kT/m), with the density-of-states mass. It leaves out capture through excited or hydrogen-like states, other vibrations, Auger capture and light, so a real one can be far larger. The carrier is taken to be in its band, though many oxides trap holes by themselves. A host's atom between the sites, with an empty site beside it, has sometimes just swung aside by about 1 Å, with its bonds whole. A small v is a vacancy.", "notes_with_values_in_HSE06_unless_they_name_another_method": ["In this host HSE06 traps a hole with no defect, about 0.11 eV from its band's edge. So a defect binds one only by as much as its level is deeper than that."], "band_gap_eV": {"HSE06": 5.72, "DD-r²SCAN": 6.58, "HISS": 6.58, "r²SCAN": 4.59}, "level_above_valence_band_eV": {"HSE06": 3.48, "DD-r²SCAN": 3.77, "HISS": 3.89, "r²SCAN": 2.8}, "distance_between_the_minima_u½Å": {"HSE06": 1.76, "DD-r²SCAN": 1.76, "HISS": 1.71, "r²SCAN": 1.72}, "longest_move_of_an_atom_Å": {"HSE06": 0.11, "DD-r²SCAN": 0.11, "HISS": 0.1, "r²SCAN": 0.11}, "part_of_each_relaxation_energy_from_ions_beyond_the_cell_eV": 0.28, "states": [{"charge": 1, "net_spin_μB": 1, "structure_in_HSE06": "One W lies on a 7-fold site of Hf, with 7 O at 1.91 to 2.21 Å.", "relaxation_energy_eV": {"HSE06": 0.96, "DD-r²SCAN": 1.0, "HISS": 1.04, "r²SCAN": 0.89}, "phonon_energy_meV": {"HSE06": 44, "DD-r²SCAN": 46, "HISS": 48, "r²SCAN": 43}, "Huang_Rhys_factor": {"HSE06": 19.0, "DD-r²SCAN": 19.0, "HISS": 19.0, "r²SCAN": 18.0}}, {"charge": 0, "net_spin_μB": 2, "structure_in_HSE06": "One W lies on a 7-fold site of Hf, with 7 O at 2.02 to 2.19 Å.", "relaxation_energy_eV": {"HSE06": 1.0, "DD-r²SCAN": 1.04, "HISS": 1.08, "r²SCAN": 0.91}, "phonon_energy_meV": {"HSE06": 43, "DD-r²SCAN": 44, "HISS": 47, "r²SCAN": 42}, "Huang_Rhys_factor": {"HSE06": 20.0, "DD-r²SCAN": 21.0, "HISS": 20.0, "r²SCAN": 18.0}}], "electron_capture": {"reaction": "W_Hf(+1) + e⁻ → W_Hf(0)", "centre": "attractive", "energy_released_eV": {"HSE06": 2.24, "DD-r²SCAN": 2.81, "HISS": 2.68, "r²SCAN": 1.79}, "Marcus's_barrier_eV": {"HSE06": 0.4, "DD-r²SCAN": 0.78, "HISS": 0.62, "r²SCAN": 0.22}, "emitted_light_eV": {"HSE06": 1.24, "DD-r²SCAN": 1.76, "HISS": 1.6, "r²SCAN": 0.88}, "its_width_at_0_K_eV": {"HSE06": 0.55, "DD-r²SCAN": 0.57, "HISS": 0.59, "r²SCAN": 0.52}, "absorbed_light_that_frees_the_carrier_eV": {"HSE06": 3.21, "DD-r²SCAN": 3.81, "HISS": 3.72, "r²SCAN": 2.68}, "doubts_on_the_cross_section": "An attractive centre often captures much faster through its hydrogen-like states.", "direct_multiphonon_cross_section_at_300_K_cm²": {"HSE06": 3e-18, "DD-r²SCAN": 4.4e-21, "HISS": 7.5e-20, "r²SCAN": 9.5e-17}, "its_range_among_the_hybrids_in_decades": 2.8, "in_HSE06": {"coupling_eV_per_u½Å": 0.012, "coupling_taken_at": "W_Hf(0)", "Sommerfeld_factor_at_300_K": 10.0, "coefficient_at_300_K_cm³_per_s": 2.8e-11, "cross_section_cm²": {"150 K": 1.8e-18, "450 K": 7.7e-18}, "its_activation_energy_near_300_K_eV": 0.05}}, "hole_capture": {"reaction": "W_Hf(0) + h⁺ → W_Hf(+1)", "centre": "neutral", "energy_released_eV": {"HSE06": 3.48, "DD-r²SCAN": 3.77, "HISS": 3.89, "r²SCAN": 2.8}, "barrier_rests_on_an_extended_curve_in": "HSE06, DD-r²SCAN, HISS and r²SCAN", "Marcus's_barrier_eV": {"HSE06": 1.59, "DD-r²SCAN": 1.85, "HISS": 1.89, "r²SCAN": 1.0}, "emitted_light_eV": {"HSE06": 2.51, "DD-r²SCAN": 2.77, "HISS": 2.85, "r²SCAN": 1.9}, "its_width_at_0_K_eV": {"HSE06": 0.53, "DD-r²SCAN": 0.54, "HISS": 0.56, "r²SCAN": 0.51}, "absorbed_light_that_frees_the_carrier_eV": {"HSE06": 4.48, "DD-r²SCAN": 4.82, "HISS": 4.97, "r²SCAN": 3.7}, "doubts_on_the_cross_section": "In HSE06 the capture releases over three times its relaxation energy, where one vibration gives far too little, and other routes usually take over.", "direct_multiphonon_cross_section_at_300_K_cm²": {"HSE06": "under 1e-24", "DD-r²SCAN": "under 1e-24", "HISS": "under 1e-24", "r²SCAN": 5.7e-24}, "in_HSE06": {"coupling_eV_per_u½Å": 0.021, "coupling_taken_at": "W_Hf(+1)", "Sommerfeld_factor_at_300_K": 1.0}}, "agreement_between_methods": {"the_level_lies": {"in the gap's upper half": "HSE06, DD-r²SCAN, HISS and r²SCAN"}, "the_lower_barrier_on_the_curves_is": {"the electron's": "HSE06, DD-r²SCAN, HISS and r²SCAN"}, "the_electron's_capture_is": {"inverted": "HSE06, DD-r²SCAN, HISS and r²SCAN"}, "the_hole's_capture_is": {"inverted": "HSE06, DD-r²SCAN, HISS and r²SCAN"}, "range_of_λ_among_the_hybrids_as_percent_of_its_mean": 8}, "atoms_in_HSE06": {"orbital_that_takes_the_carrier": "By Löwdin's projections at x = 0.5 and one k-point, which can make like atoms differ, it has 68% on W1 (mostly d) and 7% on O1 (mostly p), and 1% on the half of the atoms that is furthest from the defect.", "bonds_and_near_distances_that_change_most_Å_from_+1_to_0": ["O1–W1 1.913 → 2.053", "O1–Hf3 2.153 → 2.040", "O4–W1 2.048 → 2.131", "Hf1–O1 2.190 → 2.111", "O2–W1 1.947 → 2.015", "Hf2–O4 2.285 → 2.221"], "columns": "atom | place at x = 0, in Å from the defect's middle | move to x = 1, in Å | moments at x = 0 and 1, in μB | Bader charges likewise", "nearest_atoms": ["W1 | 0.00 0.00 0.00 | 0.04 -0.04 -0.02 | 0.77 1.53 | 2.88 2.50", "O1 | -1.10 1.40 0.70 | -0.06 0.05 0.03 | 0.02 0.07 | -1.26 -1.32", "O2 | -1.57 -1.13 -0.24 | -0.08 0.02 0.00 | 0.03 0.05 | -1.28 -1.32", "O3 | -0.70 0.60 -1.79 | -0.02 0.04 -0.01 | 0.02 0.03 | -1.30 -1.32", "O4 | 1.51 1.04 -0.91 | 0.08 0.03 -0.06 | 0.02 0.04 | -1.34 -1.37", "O5 | 0.59 -1.46 1.36 | 0.05 -0.04 0.06 | 0.03 0.05 | -1.35 -1.37", "O6 | 1.11 0.97 1.60 | 0.03 0.00 -0.01 | 0.01 0.03 | -1.36 -1.37", "O7 | 1.06 -1.54 -1.17 | 0.01 -0.03 0.00 | 0.01 0.03 | -1.38 -1.38", "Hf1 | -0.40 2.13 2.65 | -0.02 -0.02 -0.04 | 0.01 0.02 | 2.77 2.77", "Hf2 | 2.67 -0.48 -2.17 | -0.01 0.01 0.01 | 0.01 0.01 | 2.77 2.77", "Hf3 | -2.90 2.56 0.44 | 0.04 -0.02 0.01 | 0.01 0.01 | 2.78 2.77"]}, "curves_in_HSE06": {"columns": "x | Q in u½Å | the cell's energy in eV above its own minimum, of W_Hf(+1) | of W_Hf(0). Brackets mark a point that the curve leaves out, as one charge's electrons are changing their state there or before it, and a dash one that wasn't obtained.", "points": ["-1.76 | -3.09 | 2.621 | –", "-1.32 | -2.32 | 1.417 | (3.573)", "-0.89 | -1.56 | 0.614 | 2.565", "-0.44 | -0.78 | 0.149 | 1.501", "0.00 | 0.00 | 0.000 | 0.712", "0.25 | 0.44 | 0.045 | 0.398", "0.50 | 0.88 | 0.176 | 0.176", "0.75 | 1.32 | 0.389 | 0.044", "1.00 | 1.76 | 0.681 | 0.000", "1.45 | 2.54 | 1.378 | 0.138", "2.43 | 4.28 | – | 1.400", "2.95 | 5.19 | – | 2.604"]}, "host_crystal": {"primitive_cell_Å": ["5.1136 0.0000 -0.0068", "0.0000 5.1816 0.0000", "-0.8647 0.0000 5.2237"], "supercell_matrix": [[-1, 2, -1], [1, 2, 1], [2, -1, -1]], "nearest_image_Å": 12.4, "means_over_directions_in_r²SCAN": {"optical_permittivity": 4.55, "static_permittivity": 17.6, "mean_longitudinal_optical_phonon_meV": 83}, "masses_of_one_band_and_valley_in_HSE06": {"electron": {"density_of_states": 1.6, "harmonic_mean": 1.3}, "hole": {"density_of_states": 3.1, "harmonic_mean": 2.7}}}, "run_times": ["HSE06 relaxation and search for lower electronic states in our DFT code, 3 runs (144 atoms): 32 to 56 s each on one H200.", "HSE06 in our DFT code: both charges' relaxations, the points of both curves, and the searches for lower electronic states (144 atoms): 306 s on one H200.", "HSE06 relaxation of the perfect supercell, and band edges in the primitive cell, in our DFT code (144 atoms): 19 s on one H200.", "HSE06 electron–phonon couplings with the band edges in our DFT code (144 atoms): 211 s on one H200.", "DD-r²SCAN in our DFT code: both charges' relaxations, the points of both curves, and the searches for lower electronic states (144 atoms): 378 s on one H200.", "DD-r²SCAN relaxation of the perfect supercell, and band edges in the primitive cell, in our DFT code (144 atoms): 17 s on one H200.", "HISS in our DFT code: both charges' relaxations, the points of both curves, and the searches for lower electronic states (144 atoms): 406 s on one H200.", "HISS relaxation of the perfect supercell, and band edges in the primitive cell, in our DFT code (144 atoms): 49 s on one H200.", "r²SCAN in our DFT code: both charges' relaxations, the points of both curves, and the searches for lower electronic states (144 atoms): 942 s on 32 vCPUs (AMD EPYC).", "r²SCAN relaxation of the perfect supercell, and band edges in the primitive cell, in our DFT code (144 atoms): 20 s on 32 vCPUs (AMD EPYC)."]}